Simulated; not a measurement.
{"formula": "Cu2HgGeS4", "space_group": "I-42m", "property": "point defect", "of": {"defect": "Hg on Cu's site"}, "method": {"name": "HSE06 supercell at one k-point, with the atoms held where r²SCAN left them after a search in PBEsol, and corrected for its size", "program": "VASP 6.6.1, with our DFT code for the band gap and the permittivities, and pydefect 0.10.1 for the correction", "known_error": "This sort of defect wasn't checked systematically, but donors' levels deeper than 0.1 eV were 0.3 eV from measured ones on average, and anion vacancies' 0.5 eV."}, "notes": ["A DX centre isn't ruled out, since the search has missed that deep state of charge −1 in other such donors. Only the nearest neighbours are listed, so longer bonds may be left out.", "A shallow level's depth isn't the hybrid's own, since the model takes its mass and permittivity from the study in r²SCAN.", "The remaining notes are on the crystal's structure and ground state.", "The ground state's two gaps alone don't show whether spin–orbit coupling has inverted the bands.", "r²SCAN puts Cu's and Ag's filled d levels too high, so such a compound's gap is typically 0.6 to 1.1 eV too narrow, and can close."], "caution": "Some of these results are doubtful; see the notes after them.", "structure": {"cell": {"a": 5.507, "c": 10.492}, "sites": [["Cu", "4d", 0, 0.5, 0.25], ["Hg", "2a", 0, 0, 0], ["Ge", "2b", 0, 0, 0.5], ["S", "8i", 0.2251, 0.2251, 0.365]], "relaxed_in": "r²SCAN", "starting_structure": "a measured one from the Crystallography Open Database"}, "values": {"host_band_gap_eV": 1.08, "stable_charges": [1, 0], "transition_levels": [{"charges": "+1/0", "above_valence_band_eV": 1.08, "below_conduction_band_eV": 0.0, "kind": "shallow donor"}]}, "ground_state": {"method": "r²SCAN", "program": "our DFT code", "energy_above_hull_meV_per_atom": 0, "magnetic_order": "none"}, "notes_on_the_results": {"notes": ["Charges from +1 to −1 were calculated, in a supercell of 48 atoms whose images lie 10.2 Å apart. There, at one mean-value k-point, away from Γ, VASP relaxed seven defect structures with PBEsol, and then, with r²SCAN, the best at each charge that the defect held. A relaxation stops, often at its first step in the second functional, once it is predicted to gain under 4 meV more in the first or 8 meV in the second, and that gain is counted. One that runs out of steps may have up to 50 meV left. The size correction (after Kumagai and Oba) uses a static permittivity of 12.3 to 15.0 by axis, from our DFT code's perturbation theory with r²SCAN. That functional gives this crystal a direct gap of only 0.31 eV, so the permittivity is a rough one, from a coarse k-mesh that avoids the points of high symmetry.", "VASP then ran HSE06 on two of the defect's structures and on the perfect cell, with the atoms held. Those are the states that were stable in r²SCAN or might become so, and the hybrid hasn't tested any other charge. The valence-band top is the perfect cell's highest level, moved by r²SCAN's step from its k-point to the true top, and the gap of 1.1 eV is HSE06's by our DFT code. These values leave out spin–orbit coupling, which narrows the ground state's gap by 0.03 eV.", "As the Fermi level rises through the gap, the defect's charge goes from +1 to 0. (+1/0) is shallow: no deeper state of its electron was found, and a hydrogen-like model with a calculated band mass of 0.12 free-electron masses binds it by under 0.01 eV. No negative state was found to be stable in the gap.", "Counting from the valence-band top, the study from r²SCAN's energies, in the same gap, has (+1/0) shallow, under 0.01 eV from the conduction-band bottom by a hydrogen-like model.", "At a charge of +1, it has 4 S at 2.55 Å, where Cu had 4 S at 2.30 Å.", "In HSE06 some of the charge is in a band at a charge of 0, so that state is left out.", "These further numbers aren't settled. A state at a charge of 0 isn't counted, since some of the charge is in a band. If it is counted, then by HSE06's own states, at +1 and 0, (+1/0) lies 0.77 eV inside the conduction band. The energy of so spread an electron depends on the cell. At its one k-point, the perfect crystal's lowest empty level lies 1.05 eV above the conduction-band bottom, and the electron gains up to 0.14 eV by exchange with itself."]}, "run_times": {"this_property": ["Our DFT code, HSE06 single point with band energies (8 atoms, 5×5×5 k-mesh, bands at 2 k-points): 45 s on 16 vCPUs (AMD EPYC).", "Our DFT code, r²SCAN single point with band energies (8 atoms, 147 k-points, bands at 4 k-points): 6 s on 4 vCPUs (AMD EPYC).", "Our DFT code, r²SCAN DFPT permittivity and Born charges with their ground state (8 atoms, 75 k-points): 5.3 min on 4 vCPUs (AMD EPYC).", "Our DFT code, r²SCAN DFPT Γ-point phonons with their ground state (8 atoms, 75 k-points): 6.4 min on 16 vCPUs (AMD EPYC).", "pydefect, finite-size charge corrections, 8 runs: 2 s each on 4 vCPUs (Intel Xeon), summing to 16 s.", "Its runs, timed or not, include those on the perfect crystal, and the semilocal search for the defect's structures."]}}